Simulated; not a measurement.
{"property": "capture of carriers at a defect's level", "host": "quartz-type GeO₂", "formula": "GeO2", "space_group": "P3_121", "defect": "F on a site of O", "symbol": "F_O", "level": "(+1/0)", "series": ["Capture at the levels of F_O in quartz-type GeO₂", "Capture at the (+1/0) level of F_O in quartz-type GeO₂, alone and with a neighbouring defect", "Capture at the (+1/0) level of defects on a site of O in quartz-type GeO₂", "Capture at the (+1/0) level of F on an anion's site, in several hosts"], "method": "Every value is calculated by DFT, and not measured, in our plane-wave PAW DFT code. Each is under its method's name: the screened hybrid HSE06; DD-r²SCAN, which is r²SCAN with a share of 1/ε∞ = 0.339 of unscreened exact exchange; the middle-range hybrid HISS; or plain r²SCAN, whose gap is too narrow. The cell has 126 sites, on r²SCAN's lattice, with one mean-value k-point and smooth cutoffs centred on 510 eV (HSE06 and HISS) and 570 eV (DD-r²SCAN and r²SCAN). Each charge's start came from a search of many sites, shapes and spins in r²SCAN and HSE06, on an earlier build. HSE06 relaxed those starts. To find two states that a downhill path joins, one charge's structure is then given the other charge and relaxed. Each method relaxed both states at those spins, and followed each along the line through the minima, with closed shells kept unpolarised. Lower electronic states were searched for at both minima's structures, and not at the other points. The points take a looser SCF tolerance than the default, which moved a test's energy by under 0.2 meV. Where the carrier leaves its orbital on the defect, the difference of the two curves is extended as a straight line. Levels have Kumagai and Oba's correction (Phys. Rev. B 89, 195205), and count from that method's own band edges. The ions beyond the cell are added, as a second vibration that a point charge displaces, to the relaxation energies, Huang–Rhys factors, light, barriers and cross-sections. Cross-sections follow Alkauskas, Yan and Van de Walle (Phys. Rev. B 90, 075202), on each method's anharmonic curves. All take HSE06's electron–phonon coupling with the bands within 26 meV of the edge, uncorrected for the cell's charge, and a point charge's Sommerfeld factor at HSE06's harmonic mean mass. That analysis is by our own code. There is no spin–orbit coupling, dispersion term, vibrational entropy or narrowing of the gap by vibrations.", "lab_check": {"result": "This kind missed most of the marks that were set before it was compared with measurements. Only its levels passed. The figures are HSE06's, mostly for Si, Ge and GaN, and no gate oxide or silicon nitride was checked.", "levels": "Passed in HSE06 and DD-r²SCAN, and missed in the other two. 55 of 57 were found, and missed by 0.13 eV on average (10% of the gap), and by up to 0.67. DD-r²SCAN's missed by 0.13, HISS's by 0.18 and r²SCAN's by 0.28. Differences within a host missed by 0.14 eV, which is 90% of their mean size, though those over 0.2 eV had the right sign in 93% of pairs. The only three in oxides (Ga₂O₃ and ZnO) were all about 0.4 eV too shallow (34 to 71% of their depth). HSE06's gaps of GaN and AlN are 8% too narrow, and the other hybrids' 5 to 16% too wide. Oxides' gaps may be further off.", "relaxation_energies": "Missed. 20 were too large by 0.17 eV on average (53% of the measured mean), as an offset and not a factor, and the other hybrids' were larger still. In GaN about 0.07 eV of that comes from how the measured ones are defined. Changes within a host were good to 28%, and those over 0.1 eV had the right sign in 96% of pairs. Ten phonon energies were 37% too low, largely as they leave out the ions beyond the cell.", "light": "Missed. All 16 energies were too low, by 0.45 eV on average (17%; DD-r²SCAN's missed by 12% and HISS's by 11%) and by up to 1.3 in ZnO, though changes over 0.2 eV within a host all had the right sign. Ten widths in GaN were within 11% on average, but their order was unreliable.", "cross_sections": "Missed badly. 30 of 44 got a value. The 16 that release under three times their relaxation energy were off by a median factor of 10, and by up to 10⁵. The other 14 were off by a median factor of about 6,000, and by up to 10¹⁰ or more, nearly all too low, as were all 7 at attractive centres.", "barriers": "Missed. The cross-sections' own had a value for only 11, which missed by 0.02 eV on average, or as much as their size. Of the 16 classical barriers on the curves, 8 were under 0.1 eV, and the rest were 0.12 to 2.3 eV. So a high barrier or a small cross-section here doesn't show that the real capture is slow."}, "known_error": "A random sample, of 69 levels of 25 defects, was repeated in HSE06 in a cell about twice as large, at one k-point. In gaps over 2 eV the levels moved by 0.3% of the gap on average, the relaxation energies by 1.5% of their mean and the barriers by 5% of theirs. In narrower gaps those were 1.3%, 7% and 27%, the last mostly in a few cases. Cross-sections typically moved under twofold, but at worst by over 10⁵ (in Ge). By the later, fuller set of those repeats, about one in nine distances between the minima, and one in seven Huang–Rhys factors, moved by 10% or more. Searching 26 crossings in all coordinates changed their barriers by about 20% of their mean, and lowered 5 by over 0.1 eV. In a small cell, VASP's HSE06 repeated 172 sums of the two relaxation energies to 0.3% of their mean in the wider gaps, and to 0.5% in the narrower. In one more it ended in another electronic state, and was 55% higher. A barrier that rests on an extended curve is rough. Searching 61 defects again, with three times the random moves, found a lower state at 7 of their 183 stable charges (4%).", "definitions": "Q is the mass-weighted distance along the straight line from the higher charge's minimum (x = 0) to the lower's (x = 1). A charge's relaxation energy is its energy at the other's structure above its own minimum. Its phonon energy is from the cell's curvature along Q about that minimum, and its Huang–Rhys factor counts the phonons in its relaxation. A barrier on the curves is the least classical energy at which the two states meet, with the carrier at its band's edge. Tunnelling or a crossing off the line can make a real activation energy far lower, and a repulsive centre's field adds to it. Marcus's is (released − λ)²/4λ, for the mean relaxation energy λ, where the two are within twofold. A capture is inverted if it releases more than the final charge's relaxation energy. Light's energies are vertical ones, between the level and that band's edge. They're given where they lie in the gap and both charges keep the carrier on the defect, and don't show that it glows. A width is at half height, for a Gaussian. It takes one vibration along the line for all those in the cell, and so is narrower than they would give wherever soft and stiff ones both take part. A cross-section is for direct capture by many phonons alone, into one final structure, and is the coefficient over √(3kT/m), with the density-of-states mass. It leaves out capture through excited or hydrogen-like states, other vibrations, Auger capture and light, so a real one can be far larger. The carrier is taken to be in its band, though many oxides trap holes by themselves. A host's atom between the sites, with an empty site beside it, has sometimes just swung aside by about 1 Å, with its bonds whole. A small v is a vacancy.", "notes_with_values_in_HSE06_unless_they_name_another_method": ["Some of these results are doubtful; see the notes after them."], "band_gap_eV": {"HSE06": 5.58, "DD-r²SCAN": 7.82, "HISS": 6.91, "r²SCAN": 4.22}, "level_above_valence_band_eV": {"HSE06": 4.72, "DD-r²SCAN": 5.98, "HISS": 5.55, "r²SCAN": 3.69}, "distance_between_the_minima_u½Å": {"HSE06": 6.32, "DD-r²SCAN": 6.7, "HISS": 6.68, "r²SCAN": 6.34}, "longest_move_of_an_atom_Å": {"HSE06": 0.74, "DD-r²SCAN": 0.79, "HISS": 0.78, "r²SCAN": 0.74}, "part_of_each_relaxation_energy_from_ions_beyond_the_cell_eV": 0.29, "states": [{"charge": 1, "net_spin_μB": 0, "structure_in_HSE06": "One F lies on a 2-fold site of O, with 2 Ge at 1.87 to 1.91 Å.", "relaxation_energy_eV": {"HSE06": 2.43, "DD-r²SCAN": 2.73, "HISS": 2.73, "r²SCAN": 2.27}, "phonon_energy_meV": {"HSE06": 27, "DD-r²SCAN": 28, "HISS": 27, "r²SCAN": 26}, "Huang_Rhys_factor": {"HSE06": 84.0, "DD-r²SCAN": 90.0, "HISS": 92.0, "r²SCAN": 80.0}}, {"charge": 0, "net_spin_μB": 1, "relaxation_is_a_rough_one_from_an_extended_curve_in": "HSE06, DD-r²SCAN, HISS and r²SCAN", "relaxation_energy_eV": {"HSE06": 1.94, "DD-r²SCAN": 2.32, "HISS": 2.18, "r²SCAN": 1.93}, "phonon_energy_meV": {"HSE06": 21, "DD-r²SCAN": 22, "HISS": 22, "r²SCAN": 21}, "Huang_Rhys_factor": {"HSE06": 81.0, "DD-r²SCAN": 96.0, "HISS": 89.0, "r²SCAN": 83.0}}], "electron_capture": {"reaction": "F_O(+1) + e⁻ → F_O(0)", "centre": "attractive", "energy_released_eV": {"HSE06": 0.86, "DD-r²SCAN": 1.84, "HISS": 1.36, "r²SCAN": 0.52}, "barrier_rests_on_an_extended_curve_in": "HSE06, DD-r²SCAN, HISS and r²SCAN", "barrier_on_the_curves_eV": {"DD-r²SCAN": 0.04}, "Marcus's_barrier_eV": {"HSE06": 0.2, "DD-r²SCAN": 0.05, "HISS": 0.12, "r²SCAN": 0.3}, "absorbed_light_that_frees_the_carrier_eV": {"HSE06": 3.29, "DD-r²SCAN": 4.58, "HISS": 4.09, "r²SCAN": 2.8}, "doubts_on_the_cross_section": "An attractive centre often captures much faster through its hydrogen-like states. A value over 1.0e-13 cm² passes what s-wave scattering allows at 300 K, so it only shows that the capture is very fast.", "direct_multiphonon_cross_section_at_300_K_cm²": {"HSE06": 3.1e-15, "DD-r²SCAN": 1.9e-12, "HISS": 6.1e-14, "r²SCAN": 3.1e-17}, "its_range_among_the_hybrids_in_decades": 2.8, "in_HSE06": {"coupling_eV_per_u½Å": 0.092, "coupling_taken_at": "F_O(0)", "Sommerfeld_factor_at_300_K": 18.0, "coefficient_at_300_K_cm³_per_s": 5.6e-08, "cross_section_cm²": {"150 K": 5.2e-17, "450 K": 1.6e-14}, "its_activation_energy_near_300_K_eV": 0.12}}, "hole_capture": {"reaction": "F_O(0) + h⁺ → F_O(+1)", "centre": "neutral", "energy_released_eV": {"HSE06": 4.72, "DD-r²SCAN": 5.98, "HISS": 5.55, "r²SCAN": 3.69}, "barrier_on_the_curves_eV": {"DD-r²SCAN": "over 2.5"}, "Marcus's_barrier_eV": {"HSE06": 0.74, "DD-r²SCAN": 1.18, "HISS": 0.98, "r²SCAN": 0.3}, "emitted_light_eV": {"HSE06": 2.29, "DD-r²SCAN": 3.25, "HISS": 2.83, "r²SCAN": 1.42}, "its_width_at_0_K_eV": {"HSE06": 0.56, "DD-r²SCAN": 0.57, "HISS": 0.57, "r²SCAN": 0.54}, "direct_multiphonon_cross_section_at_300_K_cm²": {"HSE06": "under 1e-24", "DD-r²SCAN": "under 1e-24", "HISS": "under 1e-24", "r²SCAN": 8.7e-20}, "in_HSE06": {"coupling_eV_per_u½Å": 0.015, "coupling_taken_at": "F_O(0)", "Sommerfeld_factor_at_300_K": 1.0}}, "agreement_between_methods": {"the_level_lies": {"in the gap's upper half": "HSE06, DD-r²SCAN, HISS and r²SCAN"}, "the_lower_barrier_on_the_curves_is": {"the electron's": "HSE06, DD-r²SCAN, HISS and r²SCAN"}, "the_electron's_capture_is": {"not inverted": "HSE06, DD-r²SCAN, HISS and r²SCAN"}, "the_hole's_capture_is": {"inverted": "HSE06, DD-r²SCAN, HISS and r²SCAN"}, "range_of_λ_among_the_hybrids_as_percent_of_its_mean": 14}, "atoms_in_HSE06": {"orbital_that_takes_the_carrier": "By Löwdin's projections at x = 0.43 and one k-point, which can make like atoms differ, it has 40% on Ge2 (mostly s), 8% on O4 (mostly p), 8% on O1 (mostly p), 6% on O3 (mostly p) and 5% on F1 (mostly p), and 7% on the half of the atoms that is furthest from the defect.", "bonds_and_near_distances_that_change_most_Å_from_+1_to_0": ["Ge2–F1 1.911 → 2.498", "Ge1–F1 1.868 → 1.731", "Ge2–O1 1.694 → 1.777", "Ge2–O3 1.705 → 1.779", "Ge2–O4 1.701 → 1.774", "O3–Ge3 1.763 → 1.727"], "columns": "atom | place at x = 0, in Å from the defect's middle | move to x = 1, in Å | moments at x = 0 and 1, in μB | Bader charges likewise", "nearest_atoms": ["F1 | 0.00 0.00 0.00 | 0.56 0.19 -0.44 | 0.00 0.08 | -0.76 -0.76", "Ge1 | 0.70 -1.60 -0.66 | 0.15 0.11 -0.09 | 0.00 0.02 | 2.60 2.62", "Ge2 | -1.08 0.62 1.45 | -0.06 -0.12 -0.09 | 0.00 0.49 | 2.60 1.98", "O1 | -2.01 1.80 0.67 | -0.08 0.09 0.13 | 0.00 0.11 | -1.28 -1.28", "O2 | 2.27 -1.13 -1.16 | 0.24 -0.28 -0.02 | 0.00 0.00 | -1.27 -1.30", "O3 | 0.10 1.00 2.62 | -0.20 -0.03 0.11 | 0.00 0.08 | -1.27 -1.29", "O4 | -1.97 -0.78 1.83 | -0.34 0.14 0.22 | 0.00 0.12 | -1.28 -1.27", "Ge3 | 0.69 2.57 3.18 | -0.08 -0.09 0.01 | 0.00 0.01 | 2.60 2.59"]}, "curves_in_HSE06": {"columns": "x | Q in u½Å | the cell's energy in eV above its own minimum, of F_O(+1) | of F_O(0). Brackets mark a point that the curve leaves out, as one charge's electrons are changing their state there or before it, and a dash one that wasn't obtained.", "points": ["-0.72 | -4.56 | 2.649 | (3.495)", "-0.56 | -3.54 | 1.439 | (2.319)", "-0.39 | -2.48 | 0.636 | (1.540)", "-0.22 | -1.37 | 0.176 | (1.090)", "0.00 | 0.00 | 0.000 | (0.882)", "0.14 | 0.90 | 0.063 | (0.848)", "0.29 | 1.80 | 0.235 | (0.776)", "0.43 | 2.71 | 0.495 | 0.599", "0.57 | 3.61 | 0.825 | 0.372", "0.71 | 4.51 | 1.214 | 0.174", "0.86 | 5.41 | 1.652 | 0.044", "1.00 | 6.32 | 2.132 | 0.000", "1.25 | 7.92 | 3.082 | 0.142", "1.52 | 9.62 | 4.210 | 0.597", "1.80 | 11.39 | 5.533 | 1.398", "2.10 | 13.25 | 7.109 | 2.602"]}, "host_crystal": {"primitive_cell_Å": ["4.9873 0.0000 0.0000", "-2.4936 4.3191 0.0000", "0.0000 0.0000 5.6746"], "supercell_matrix": [[0, 1, -2], [2, -1, 0], [-3, -2, 0]], "nearest_image_Å": 12.4, "means_over_directions_in_r²SCAN": {"optical_permittivity": 2.95, "static_permittivity": 5.92, "mean_longitudinal_optical_phonon_meV": 88}, "masses_of_one_band_and_valley_in_HSE06": {"electron": {"density_of_states": 0.41, "harmonic_mean": 0.41}, "hole": {"density_of_states": 10.0, "harmonic_mean": 4.3}}}, "notes_on_the_results": {"notes_with_values_in_HSE06_unless_they_name_another_method": ["F_O(0) is never the lowest charge (a negative U), by at least 0.45 eV: +1 and -1 are equal at 4.27 eV from the valence band's edge.", "In HSE06, DD-r²SCAN, HISS and r²SCAN an atom moves by over 0.6 Å, so one straight vibration describes the change only roughly.", "In DD-r²SCAN the bound on the hole's barrier holds only on this straight line. Two parabolas with the mean relaxation energy would cross at under half that height, so a bent path may be far lower."]}, "run_times": ["HSE06 relaxation and search for lower electronic states in our DFT code, 3 runs (126 atoms): 19 to 20 s each on one H100.", "HSE06 in our DFT code: both charges' relaxations, the points of both curves, and the searches for lower electronic states (126 atoms): 167 s on one H100.", "HSE06 relaxation of the perfect supercell, and band edges in the primitive cell, in our DFT code (126 atoms): 12 s on one H100.", "HSE06 electron–phonon couplings with the band edges in our DFT code (126 atoms): 74 s on one H100.", "DD-r²SCAN in our DFT code: both charges' relaxations, the points of both curves, and the searches for lower electronic states (126 atoms): 247 s on one H100.", "DD-r²SCAN relaxation of the perfect supercell, and band edges in the primitive cell, in our DFT code (126 atoms): 25 s on one H100.", "HISS in our DFT code: both charges' relaxations, the points of both curves, and the searches for lower electronic states (126 atoms): 214 s on one H100.", "HISS relaxation of the perfect supercell, and band edges in the primitive cell, in our DFT code (126 atoms): 29 s on one H100.", "r²SCAN in our DFT code: both charges' relaxations, the points of both curves, and the searches for lower electronic states (126 atoms): 654 s on 32 vCPUs (Intel Xeon 6975P-C).", "r²SCAN relaxation of the perfect supercell, and band edges in the primitive cell, in our DFT code (126 atoms): 17 s on 32 vCPUs (AMD EPYC 9755)."]}